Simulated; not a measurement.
{"formula": "Ba2SmInTe5", "space_group": "Cmc2_1", "property": "the f ion's valence, multiplet and levels, and the gap that they leave", "method": {"name": "the Hubbard-I limit, starting from the crystal as relaxed in r²SCAN+rVV10", "program": "Elk 10.2.4; Quantum ESPRESSO 7.5 for the free ion's tabulated level and orbital", "run_in": "PBEsol", "as_run": ["Hubbard-I limit, from all-electron PBEsol without spin in Elk, with Sm's 4f electrons held in its core. The model omits their mixing with the bands, and their crystal field. The count is changed on every Sm at once, so a dilute one's levels may differ."], "by_quantity": ["effective moment of the f ion: the free ion's multiplets, at 300 K", "position of the lowest empty 4f level, valence of the f ion: Hubbard-I limit"], "in_general": "All-electron PBEsol holds the f electrons in the core. Half an electron more or fewer gives the energy to gain or lose one. The free ion's multiplets are added, scaled to the lanthanides' measured spectra and ionisation energies (NIST). Mixing, crystal field and relaxation are left out. The loss energy is within 0.4 eV of EuO's and Ce₂O₃'s measured gaps, the gain energy 1 eV under Eu₂O₃'s (arXiv:1203.6771, cond-mat/0503667). Elk gives the crystal's levels, Quantum ESPRESSO the free ion's level and orbital, and TRIQS its multiplets. Our own scripts integrate the orbital's repulsion, add these up and choose the valence.", "caveats": ["PBEsol puts the filled bands too high.", "The f level, and any gap that it sets, moves by about 0.3 eV with the size of the sphere in which the f electrons are held.", "Our PAW files hold the 4f electrons of Sm in the core, as those of a trivalent ion, so its 4f moments and levels are left out unless a method treats that shell by name."]}, "notes": ["Hubbard-I limit, from all-electron PBEsol without spin in Elk, with Sm's 4f electrons held in its core. The model omits their mixing with the bands, and their crystal field. The count is changed on every Sm at once, so a dilute one's levels may differ."], "values": {"f_ion's_valence_in_the_Hubbard-I_limit": 3, "energy_to_lift_an_f_electron_into_the_empty_bands_in_the_Hubbard-I_limit_in_eV": 6.7, "energy_to_bring_an_electron_from_the_filled_bands_into_the_f_shell_in_the_Hubbard-I_limit_in_eV": 1.4, "gap_in_the_Hubbard-I_limit_where_it_is_zero_or_a_4f_level_sets_it_in_eV": null, "PBEsol_gap_of_the_bands_other_than_f_at_the_valence_in_the_Hubbard-I_limit_in_eV": 0.6, "free_f_ion's_effective_moment_at_300_K_in_μB": 1.6}, "structure": {"cell": {"a": 4.571, "b": 20.313, "c": 14.19}, "sites": [["Ba", "4a", 0, 0.1186, 0], ["Ba", "4a", 0, 0.1292, 0.3657], ["Sm", "4a", 0, 0.2091, 0.6646], ["In", "4a", 0, 0.4437, 0.2482], ["Te", "4a", 0, 0.0474, 0.6315], ["Te", "4a", 0, 0.2923, 0.018], ["Te", "4a", 0, 0.3107, 0.3204], ["Te", "4a", 0, 0.358, 0.6808], ["Te", "4a", 0, 0.4959, 0.9205]], "relaxed_in": "r²SCAN+rVV10", "starting_structure": "a measured one from the Crystallography Open Database"}, "notes_on_the_results": {"notes": ["Sm is trivalent here, with five 4f electrons. For each Sm, it would cost 6.7 eV to lift one into the empty bands and 1.4 eV to bring one in from the filled bands.", "With trivalent Sm, the other bands have a gap of 0.6 eV, which PBEsol usually makes 1 to 2 eV too small. PBEsol puts the filled bands too high. With Eu³⁺ filling the cells of 15 hosts, the cost of gaining an electron came out 0.2 to 2 eV under the peak of its charge-transfer absorption in them (Dorenbos, J. Mater. Chem. C 11, 8129, 2023), and least so beside Ti, V or S. The 4f levels lie outside that gap, though they may lie just inside the true one.", "Before rounding, the two costs add up to 8.1 eV. Of that, 0.6 eV is the bands' gap, and −0.3 eV comes from Hund's rules and spin–orbit coupling. The other 7.8 eV is mostly the screened repulsion U between evenly spread 4f electrons, and partly the Fermi level's shift as the other bands fill or empty.", "The free ion's ground multiplet is ⁶H5/2, with g = 0.30 and a saturated moment of 0.7 μB, and the next lies 135 meV higher. Its effective moment at 300 K is 1.6 μB, against 0.9 from that multiplet alone.", "Leaving the ion in an excited multiplet gives further strong peaks, which cost up to 2.7 eV more in photoemission, and up to 3.5 eV more in inverse photoemission."]}, "run_times": {"this_calculation": ["Elk, PBEsol all-electron ground state with f electrons in the core, 3 runs (18 atoms): 14 to 58 min each on 16 vCPUs, summing to 88 min."]}}